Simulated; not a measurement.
{"formula": "Cu2CdSnTe3S", "space_group": "Cm", "property": "lattice thermal conductivity", "of": {"temperature_K": 300}, "method": {"name": "the phonons' Boltzmann equation with three-phonon, four-phonon and isotope scattering, and wave-like tunnelling between branches, on forces from r²SCAN+rVV10", "program": "The DFT code, phono3py 4.13 and FourPhonon 1.3, with our own scripts for the force constants", "known_error": "In our test of r²SCAN near 300 K on 44 crystals that are bonded in three dimensions, it lay typically 13% above single crystals' measured values and 50% above polycrystals', and one in ten was off by a factor of 2."}, "notes": ["Te and S are ordered here on sites with like surroundings, over which a real sample may mix them at random. The conductivity is the ordered model's. Scattering by disorder is left out, so the disordered alloy's may be several times lower, above all where it mixes unlike masses.", "The conductivity is a mean over directions, for the perfect lattice as it is at 0 K, whether or not that survives to this temperature.", "The force constants were fitted to the forces in 178 randomly displaced supercells, without the long-range forces of Born charges, for which the crystal's gap in r²SCAN+rVV10 is too narrow.", "The strongest bonds set the cubic forces' share, which says little of a loosely held atom.", "The carriers' medians are weighted by the heat that each mode carries, and that of the free path needn't be the product of the other two. These medians follow whichever modes still carry the heat, so more scattering can raise them.", "Branches are counted from the lowest at each wavevector.", "The phonons' mesh has 1,458 wavevectors, and a listed mode's share of the heat is that of all its equivalent wavevectors together. The modes nearest Γ also stand for the longer waves that the mesh misses, so their shares, and those of the lowest frequencies, depend on the mesh. The four-phonon rates are sampled at random, so the lifetime and share of a mode that is scattered mostly that way can be far off.", "Tunnelling between branches is in the conductivity, and is left out of the shares of the heat and of the medians.", "An element's sites are numbered in the order in which the structure lists them.", "Wavevectors q are in the reciprocal axes of the conventional cell.", "The values leave out spin–orbit coupling.", "The remaining notes are on the crystal's structure and ground state.", "The ground state's two gaps alone don't show whether spin–orbit coupling has inverted the bands.", "r²SCAN+rVV10 puts Cu's and Ag's filled d levels too high, so such a compound's gap is typically 0.6 to 1.1 eV too narrow, and can close."], "values": {"conductivity_W_per_m_K": 4.0, "conductivity_by_axis_W_per_m_K": {"a": 4.4, "b": 4.1, "c": 3.7}, "principal_conductivities_W_per_m_K": [3.3, 4.1, 4.4], "isotopically_pure_conductivity_W_per_m_K": 4.0, "conductivity_in_100_nm_grains_W_per_m_K": 2.0, "conductivity_by_axis_within_one_100_nm_grain_W_per_m_K": {"a": 2.4, "b": 2.2, "c": 1.8}, "frequency_below_which_heat_is_carried_in_100_nm_grains_cm-1": {"50%": 37, "90%": 78}, "percent_of_heat_by_the_lowest_three_branches_in_100_nm_grains": 65, "lattice_thermal_diffusivity_mm2_per_s": 2.7, "isochoric_heat_capacity_MJ_per_m3_K": 1.45, "heat_carriers": {"median_free_path_nm": 92, "median_speed_km_per_s": 1.8, "median_lifetime_ps": 49, "percent_of_heat_capacity_that_carries_half_the_heat": 0.61}, "frequency_below_which_heat_is_carried_cm-1": {"50%": 27, "90%": 62}, "percent_of_heat_by_frequency_cm-1": {"0 to 10": 9, "10 to 20": 22, "20 to 30": 26, "30 to 40": 18, "40 to 50": 8, "50 to 60": 6, "60 to 70": 5, "70 to 80": 2, "over 80": 5}, "percent_of_heat_by_branch": {"1": 31, "2": 28, "3": 22, "4": 2, "5": 3, "6": 3, "7 to 24": 11}, "modes_that_carry_the_most_heat": [{"branch": 3, "at": "q = (1/9, 0, −1/9)", "equivalent_wavevectors": 2, "frequency_cm-1": 21, "speed_km_per_s": 3.9, "lifetime_ps": 120, "percent_of_heat": 2.4}, {"branch": 3, "at": "q = (0, 0, 1/9)", "equivalent_wavevectors": 2, "frequency_cm-1": 22, "speed_km_per_s": 3.5, "lifetime_ps": 130, "percent_of_heat": 2.1}, {"branch": 3, "at": "q = (1/9, 0, 0)", "equivalent_wavevectors": 2, "frequency_cm-1": 21, "speed_km_per_s": 3.9, "lifetime_ps": 100, "percent_of_heat": 2.0}, {"branch": 3, "at": "q = (1/9, 1/9, 0)", "equivalent_wavevectors": 4, "frequency_cm-1": 25, "speed_km_per_s": 3.6, "lifetime_ps": 74, "percent_of_heat": 2.0}, {"branch": 1, "at": "q = (1/9, 1/9, −1/9)", "equivalent_wavevectors": 4, "frequency_cm-1": 11, "speed_km_per_s": 2.0, "lifetime_ps": 230, "percent_of_heat": 1.9}, {"branch": 2, "at": "q = (0, 1/9, 0)", "equivalent_wavevectors": 2, "frequency_cm-1": 10, "speed_km_per_s": 2.2, "lifetime_ps": 380, "percent_of_heat": 1.9}, {"branch": 1, "at": "q = (1/9, 1/9, 0)", "equivalent_wavevectors": 4, "frequency_cm-1": 12, "speed_km_per_s": 2.0, "lifetime_ps": 210, "percent_of_heat": 1.9}, {"branch": 3, "at": "q = (1/9, 1/9, −1/9)", "equivalent_wavevectors": 4, "frequency_cm-1": 26, "speed_km_per_s": 3.6, "lifetime_ps": 66, "percent_of_heat": 1.8}], "heat_capacity_weighted_anharmonic_linewidth_percent_of_frequency": 2.1, "cubic_forces_at_classical_thermal_displacements_percent_of_harmonic": 23, "four_phonon_percent_of_heat_carrying_phonons_scattering": 16, "tunnelling_percent_of_conductivity": 2}, "structure": {"cell": {"a": 8.544, "b": 8.569, "c": 7.3, "beta": 125.2}, "sites": [["Cu", "4b", 0, 0.2241, 0], ["Cd", "2a", 0.4687, 0, 0.4588], ["Sn", "2a", 0.0053, 0, 0.4693], ["Te", "2a", 0.6062, 0, 0.1873], ["Te", "4b", 0.1336, 0.25, 0.763], ["S", "2a", 0.101, 0, 0.2046]], "relaxed_in": "r²SCAN+rVV10", "starting_structure": "a calculated one from the Open Quantum Materials Database"}, "ground_state": {"method": "r²SCAN+rVV10", "program": "dft", "energy_above_hull_meV_per_atom": 32, "magnetic_order": "none"}, "notes_on_the_results": {"notes": ["The direction of the lowest principal value lies 1° from the normal to a and b.", "The conductivity would be 21% higher without four-phonon scattering, and 1% lower in the relaxation-time approximation.", "Our own correction for the longest sound waves, which phono3py's mesh samples poorly, gives 14% of the conductivity.", "The grains' walls are taken to scatter every phonon. The conductivity in grains includes 0.07 W/(m K) of tunnelling, which was calculated again with the walls' scattering added to the modes' widths. The values by axis within one grain include tunnelling.", "By the fitted force constants, the lowest optical mode at Γ is 45 cm⁻¹, moving the atoms mostly along b, with 38% of its kinetic energy on Te (22% on Te1 and 17% on Te2), 31% on Cu and 25% on Cd; and the lowest mode of the waves that double the cell, at q = (0, 0, 1/2), is 33 cm⁻¹, moving the atoms mostly along a, with 51% of its kinetic energy on Te (45% on Te2), 30% on Cu and 10% on Cd. Under 40 cm⁻¹ the fit can be off by tens of cm⁻¹, and can hide a weak instability. A mode can be low because its atoms are heavy, so these shares needn't show which atom is held most loosely.", "A separate calculation of its harmonic spectrum, by frozen waves, found no imaginary mode at its own wavevectors."]}, "run_times": {"this_property": ["Drawing of randomly displaced supercells: 1 s on 4 vCPUs (AMD EPYC).", "r²SCAN+rVV10 single point, 182 runs: from 14 s (32 atoms, 16 k-points) to 76 s (40 atoms, 60 k-points) on 16 vCPUs (AMD EPYC), summing to 93 min.", "phono3py and FourPhonon, phonon Boltzmann transport with three-phonon scattering and randomly sampled four-phonon processes, after a fit of force constants to given forces (8 atoms, 1,458 three-phonon q-points): 4.9 min on 16 vCPUs (AMD EPYC).", "Together these used 26 vCPU-hours."]}}